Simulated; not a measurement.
{"formula": "Nb3Cl8", "space_group": "P-3m1", "property": "surface energy and band edges", "of": {"face": "(0 0 0 1)", "termination": "Cl, with 3 Cl at 0.48 Å beneath it as cut"}, "method": {"name": "r²SCAN+rVV10 on a slab, with HSE06 for the band edges that are marked so", "program": "dft", "known_error": "Magnets with a gap are untested, and on ten faces of other crystals ionisation energies were on average 0.8 eV too low in r²SCAN and 0.4 eV off in HSE06, and up to 1.7 and 1.1 too low."}, "notes": ["The slab was started in the crystal's magnetic order, and no other was tried at the face.", "Layers, chains or molecules can stay where the learned potential left them, with forces under the limit, so the outer atoms' moves are unsure.", "The cut breaks no bond between nearest neighbours.", "The slab's atoms weren't shaken in DFT, so any distortion that orders the orbitals at the face may have been missed. In our tests with a U on six faces whose ions have a choice of orbitals, shaking lowered two surface energies, by 12 and 23%.", "The slab is bare and stoichiometric. A learned potential (PET-OMat) chose its cut and starting positions, from which r²SCAN+rVV10 relaxed it, with its middle held. A reconstruction may have been missed.", "The remaining notes are on the crystal's structure and ground state.", "r²SCAN+rVV10 can choose the wrong magnetic order, or give one to a crystal that really has none."], "caution": "The crystal's structure or ground state is in some doubt; see the notes after the results.", "values": {"surface_energy_J_per_m2": 0.14, "cleavage_energy_meV_per_A2": 17.2, "ionisation_energy_eV": 4.94, "electron_affinity_eV": 4.44, "ionisation_energy_hse06_eV": 5.2, "electron_affinity_hse06_eV": 4.09, "gap_at_face_eV": 0.5, "tensile_surface_stress_averaged_over_directions_N_per_m": 0.0, "outer_atoms_move_out_from_slab_middle_A": {"Cl": 0.02}}, "structure": {"cell": {"a": 6.74, "c": 12.266}, "sites": [["Nb", "6i", 0.4714, 0.5286, 0.2465], ["Cl", "2d", "1/3", "2/3", 0.0971], ["Cl", "2d", "1/3", "2/3", 0.6437], ["Cl", "6i", 0.1643, 0.8357, 0.8636], ["Cl", "6i", 0.168, 0.832, 0.3804]], "relaxed_in": "r²SCAN+rVV10", "starting_structure": "a calculated one from the Materials Project", "slab": {"atoms": 44, "thickness_A": 24.5, "surface_cell": {"a": 6.74, "b": 6.74, "gamma": 120.0}}}, "ground_state": {"method": "r²SCAN+rVV10", "program": "dft", "energy_above_hull_meV_per_atom": 0, "magnetic_order": "antiferromagnetic", "kind_of_order_is_decided_in_this_method": false}, "notes_on_the_results": {"notes": ["Another cut of this face gives 0.13 J/m².", "The remaining notes are on the crystal's structure and ground state.", "The magnetic order is undecided, since the lowest states are too close to rank with confidence.", "The gap depends on the order: in r²SCAN+rVV10 and on the same k-points, another state, with a net moment of 1.0 μB per formula unit, has a gap that is 0.12 eV narrower.", "In r²SCAN+rVV10, a gap as narrow as this crystal's is often half the real one, or less."]}, "run_times": {"this_property": ["The learned potential PET-OMat, first guess at the structure, which DFT may not use (22 atoms): 8 s on 4 vCPUs (AMD EPYC).", "The learned potential PET-OMat, screening and relaxations of candidate slabs, 2 runs: 4.8 min (at most 96 atoms, 11 faces) and 5.0 min (at most 200 atoms, 1 face) on 16 vCPUs (AMD EPYC).", "r²SCAN+rVV10 relaxation in a fixed cell, 4 runs (16 k-points, spin-polarised, cell with vacuum): from 17 s (22 atoms, 4 steps) to 24 s (44 atoms, 2 steps) on 16 vCPUs (AMD EPYC), summing to 80 s.", "r²SCAN+rVV10 single point, 5 runs (spin-polarised): from 12 s (22 atoms, 25 k-points, cell with vacuum) to 35 s (44 atoms, 25 k-points, cell with vacuum) on 16 vCPUs (AMD EPYC), summing to 1.7 min.", "r²SCAN+rVV10 single point, 2 runs (22 atoms, 9 k-points, spin-polarised, cell with vacuum): 23 to 26 s each on 4 vCPUs (AMD EPYC).", "r²SCAN+rVV10 single point with band energies, 3 runs (spin-polarised): from 13 s (22 atoms, 75 k-points, bands at 1 k-point) to 52 s (44 atoms, 25 k-points, bands at 7 k-points, cell with vacuum) on 16 vCPUs (AMD EPYC), summing to 1.8 min.", "r²SCAN+rVV10 single point with band energies (22 atoms, 18 k-points, bands at 1 k-point, spin-polarised): 19 s on 4 vCPUs (AMD EPYC).", "HSE06 single point with band energies (22 atoms, 18 k-points, bands at 2 k-points, spin-polarised): 82 s on 16 vCPUs (AMD EPYC).", "HSE06 single point, 2 runs (22 atoms, 9 k-points, spin-polarised, cell with vacuum): 64 to 70 s each on 16 vCPUs (AMD EPYC).", "Together these used 4.9 vCPU-hours.", "These runs were for 2 cuts of its faces together."]}}